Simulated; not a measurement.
{"formula": "Sr2ScO4", "space_group": "I4/mmm", "property": "orbital make-up of the electronic states", "method": {"name": "r²SCAN, with Löwdin's projections of the states", "program": "our DFT code", "known_error": "In our tests on 61 crystals, our DFT code and VASP agreed within 0.05 eV on a centre and 1 point on a share nine times in ten, but another choice of orbitals often changes a share by 10 to 60% of itself, and typically moves a centre by 0.1 eV, or by 0.3 for an early metal's d and 0.7 for a metal's p."}, "notes": ["Our DFT code projects the states on free atoms' orbitals, made orthogonal by Löwdin's method, and our own script averages over energy, so counts and shares are approximate.", "A shell's centre is the mean energy of the middle 80% of its filled states, over all its element's atoms, and its marks are the means around their 10% and 90% points. Its count includes its share of the bonds, so a formally empty shell has one too.", "What a shell has below the lowest energy that is counted, as in the 2s bands of N, O and F, is left out, so its count can be short.", "Energies are from the Fermi level, and states are counted down to −12 eV. A shell may have gaps between its marks, so its centre is a mean and needn't be a level. Weight in a distant band can pull a mark far out, and the centre too.", "Densities of states are of both spins, and are converged to about 5%, except beside narrow peaks and in dips. Those at the Fermi level are averaged over about 0.1 eV, so beside a steep edge they take in its tail.", "The rest of the states lies in shells that aren't named, such as most elements' outer s, or in no orbital, as between the atoms. Most metals' empty p shells aren't projected on, so their neighbours' counts and shares take in part of that weight.", "The empty d shell of Sr is projected on for the shares, and not for the counts.", "The d shells of Sr and Sc are wide enough to take in part of the neighbours' states, so their weight in the filled states and at the Fermi level can be too high.", "The remaining notes are on the crystal's structure and ground state.", "r²SCAN can give a metal moments that are too large, or that the real one lacks, and can choose the wrong order."], "caution": "The crystal's structure or ground state is in some doubt; see the notes after the results.", "structure": {"cell": {"a": 4.085, "c": 12.607}, "sites": [["Sr", "4e", 0, 0, 0.3598], ["Sc", "2a", 0, 0, 0], ["O", "4c", 0, 0.5, 0], ["O", "4e", 0, 0, 0.1673]], "relaxed_in": "r²SCAN", "starting_structure": "a calculated one from the Alexandria database"}, "values": {"filled_shells": {"Sc 3d": {"electrons_per_atom": 1.3, "centre_eV": -2.22, "lower_mark_eV": -3.0, "upper_mark_eV": -1.2}, "O 2p": {"electrons_per_atom": 5.1, "centre_eV": -1.48, "lower_mark_eV": -2.7, "upper_mark_eV": -0.4}}, "states_at_the_fermi_level_per_eV_per_atom": 0.59, "mean_states_per_eV_per_atom_in_ranges_from_the_fermi_level": {"−1.5 to 0 eV": 1.08, "−0.3 to 0 eV": 0.61, "0 to 0.3 eV": 0.48, "0 to 1.5 eV": 0.095}, "shares_at_the_fermi_level_percent": {"O 2p": 94, "Sr 4d": 3, "the rest": 2}, "states_at_the_fermi_level_per_eV_per_atom_of_its_element": {"Sr 4d": 0.064, "Sc 3d": 0.02, "O 2p": 0.97}}, "ground_state": {"method": "r²SCAN", "program": "our DFT code", "energy_above_hull_meV_per_atom": 111, "magnetic_order": "ferromagnetic"}, "notes_on_the_results": {"notes": ["Within 1.5 eV of the Fermi level the density of states, per eV and atom and averaged over about 0.1 eV, is highest (1.60) at the lower end of that range. Within 1.5 eV of the Fermi level it is lowest (0.000) at the upper end of that range.", "The remaining notes are on the crystal's structure and ground state.", "The crystal's carriers and moments are those of holes in its anions' p bands. A functional without exact exchange spreads such holes too far, and so can a hybrid on the same symmetric structure. A real crystal would probably trap them, on single anions or in bonds between two, and not be a magnetic metal."]}, "run_times": {"this_property": ["Our DFT code, r²SCAN single point with density of states, 2 runs (7 atoms, 9×9×9 k-mesh, 17×17×17 k-mesh for the density of states, spin-polarised): 26 to 27 s each on 16 vCPUs (AMD EPYC).", "Of these, the runs added for the analysis of the shells (methods run: r²SCAN) used 7.2 vCPU-minutes.", "Of these, the runs added for the analysis of the Fermi level (methods run: r²SCAN) used 6.9 vCPU-minutes.", "A calculation may also rest on runs that weren't added for it."]}}